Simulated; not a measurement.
{"formula": "Hf3Co4As4", "space_group": "Pm", "property": "magnetic ground state among collinear orders", "method": {"name": "r²SCAN", "program": "dft", "known_error": "On metals of V to Ni other than oxides and halides in our tests, it told rightly whether a magnet has a net moment or is an antiferromagnet in 82 of 96, made strong magnets' net moments 14% too large on average, and gave moments to 13 of 22 that have no magnetic order. Its competing phases and elements may have used any of our builds. Put on one zero, their energies agreed within 0.13 meV per atom in nine of ten, but about one magnetic run in fifty ended in another state."}, "notes": ["The moments are spins alone, and a site's is that within a sphere whose radius is about 0.4 of its atom's shortest bond.", "A label such as Hf1 counts that element's sites, in the structure's order.", "The values with spin–orbit coupling rest on a further run, with no atom moved and the spins started along c. All the others leave it out.", "Moments that are too large can reverse the polarisation's sign, as they do in iron.", "r²SCAN puts the magnetic metals Cr, Fe and Co too low in energy beside many of their compounds, so one that has been made can seem unstable, most of all where that element is among its competing phases.", "In our tests r²SCAN made most magnetic metals' net moments too large, a few by over half. A weak moment can be several times too large, and even a large one may not be real."], "caution": "Some of these results are doubtful; see the notes after them.", "values": {"magnetic_order": "ferromagnetic", "kind_of_order_is_decided_in_this_method": false, "net_moment_μB_per_formula_unit": 3.53, "magnetisation_T": 0.24, "site_moments_μB": {"Hf1": -0.05, "Hf2": -0.03, "Hf3": -0.04, "Co1": 0.83, "Co2": 0.9, "Co3": 1.15, "Co4": 0.98, "As1": 0.03, "As2": 0.03}, "spin_polarisation_at_fermi_level_percent": -54, "with_spin_orbit": {"sizes_of_spin_moments_μB": {"Co": {"from": 0.82, "to": 1.14}}, "net_spin_moment_μB_per_formula_unit": 3.46}, "without_it_on_the_same_k_points": {"sizes_of_spin_moments_μB": {"Co": {"from": 0.83, "to": 1.14}}, "net_spin_moment_μB_per_formula_unit": 3.47}, "list_of_orders": [{"order": "parallel spins", "energy_meV_per_magnetic_atom": 0}, {"order": "spins opposed in none of the Co3–Co3 pairs at 3.85 Å, all of the Co1–Co2 pairs at 4.02 Å, none of the Co3–Co4 pairs at 4.05 Å and none of the Co2–Co4 pairs at 4.16 Å", "energy_meV_per_magnetic_atom": 0.9}, {"order": "spins opposed in all of the Co3–Co3 pairs at 3.85 Å and none of the Co3–Co4 pairs at 4.05 Å (1.2 μB on only half of the Co)", "energy_meV_per_magnetic_atom": 18.3}]}, "structure": {"cell": {"a": 6.294, "b": 3.854, "c": 7.087, "beta": 91.08}, "sites": [["Hf", "1a", 0, 0, 0], ["Hf", "1a", 0.4902, 0, 0.8571], ["Hf", "1b", 0.5254, 0.5, 0.4765], ["Co", "1a", 0.3903, 0, 0.2302], ["Co", "1a", 0.8578, 0, 0.6239], ["Co", "1b", 0.1766, 0.5, 0.7317], ["Co", "1b", 0.6652, 0.5, 0.1118], ["As", "1a", 0.2207, 0, 0.5352], ["As", "1a", 0.765, 0, 0.3021], ["As", "1b", 0.2859, 0.5, 0.0725], ["As", "1b", 0.7924, 0.5, 0.7933]], "relaxed_in": "r²SCAN", "starting_structure": "a calculated one from the Open Quantum Materials Database"}, "ground_state": {"method": "r²SCAN", "program": "dft", "energy_above_hull_meV_per_atom": 78}, "notes_on_the_results": {"notes": ["By their coarse meshes of k-points, the list's energies can be several meV off.", "The polarisation is averaged over about 0.1 eV, and is negative since it favours the minority spin.", "The magnetic order is undecided, since the lowest states are too close to rank with confidence. One of them has opposed spins and no net moment, and the values are for another.", "No state is clearly lower than this one, of those found from 33 collinear starts. The list's distances and energies, per Co, are from rougher runs with fewer k-points, on the structure relaxed from parallel spins. With the two compared states relaxed and with the full k-points, the best other state lies 0.2 meV per Co lower. That is so slight that parallel spins are shown by convention. The list leaves out further states, from +20 up."]}}